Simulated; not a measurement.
{"formula": "CsRb2ZnCl5", "space_group": "I4/mcm", "property": "refractive index and optical absorption", "method": {"name": "r²SCAN+rVV10 by independent particles, moved to HSE06's gap, without excitons, local fields, phonons or spin–orbit coupling", "program": "dft", "known_error": "In our tests on 54 crystals with direct gaps over 1.2 eV, it missed the refractive index measured below the gap by 3% on average, while Abbe numbers were about a quarter too high, and absorption near the edge was often only half the measured."}, "notes": ["The onsets rest on HSE06's gap, which is too narrow in such halides, and leave out excitons, which lower a real edge and so take back part of that error. In our tests on five, that gap lay from 1.5 eV under the measured edge of absorption to 0.3 above it.", "The remaining notes are on the crystal's structure and ground state.", "The gap of a halide in r²SCAN+rVV10 is typically 25 to 35% too narrow, by our tests."], "values": {"refractive_index_at_long_wavelengths": 1.64, "electronic_permittivity": 2.7, "refractive_index_at_589_nm": 1.66, "refractive_index_at_589_nm_by_polarisation": {"across c": 1.66, "along c": 1.67}, "birefringence_at_long_wavelengths": 0.008, "birefringence_at_589_nm": 0.009, "abbe_number": 50, "onset_of_direct_absorption_at_1_per_μm_eV": 5.88, "onset_above_band_gap_eV": 0.14, "onset_of_direct_absorption_at_10_per_μm_eV": 6.96, "direct_absorption_at_589_nm_per_μm": 0, "efficiency_of_an_ideal_solar_cell_0.5_μm_thick_by_direct_absorption_percent": 0.0}, "structure": {"cell": {"a": 8.777, "c": 14.163}, "sites": [["Cs", "4a", 0, 0, 0.25], ["Rb", "8h", 0.1616, 0.6616, 0], ["Zn", "4b", 0, 0.5, 0.25], ["Cl", "4c", 0, 0, 0], ["Cl", "16l", 0.1432, 0.6432, 0.3483]], "relaxed_in": "r²SCAN+rVV10", "starting_structure": "a calculated one from the Alexandria database"}, "ground_state": {"method": "r²SCAN+rVV10", "program": "dft", "energy_above_hull_meV_per_atom": 0, "magnetic_order": "none"}, "notes_on_the_results": {"notes": ["Every transition is moved up by 0.83 eV, which makes the least direct gap 5.76 eV, as in HSE06. That is also its band gap, to within 0.02 eV.", "The transition across r²SCAN+rVV10's least direct gap, at Γ, is weak: its Kane energy 2|p|²/m is 0.67 eV, as a mean over polarisations (0.00 across c and 2.0 along c). The first transition at that point whose mean Kane energy is 1 eV or more lies 0.10 eV higher.", "The polarisations' onsets lie close together: their spread, from where one reaches 1 per μm to where all do, is 0.08 eV.", "Up to 13 eV, the mean ε₂, smoothed by 0.1 eV, has peaks of 2.0 at 8.0 eV, 4.9 at 9.1 eV and 4.0 at 10.3 eV."]}, "run_times": {"this_property": ["HSE06 single point with band energies (18 atoms, 16 k-points, bands at 2 k-points): 30 s on 16 vCPUs (Intel Xeon).", "r²SCAN+rVV10 single point with independent-particle optics (18 atoms, 32 k-points, 170 bands, k·p interpolation between the k-points): 40 s on 4 vCPUs (AMD EPYC).", "r²SCAN+rVV10 single point with independent-particle optics (18 atoms, 32 k-points, 1 k-point for the optics, 53 empty bands): 29 s on 4 vCPUs (AMD EPYC).", "Together these used 13 vCPU-minutes."]}}